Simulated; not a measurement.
{"material": "amorphous Si₅₈Li₂₈Al₁₄ oxide", "family": "silicate glasses and oxynitrides", "design": {"base": "Si", "second": "Al", "second_percent": 14, "third": "Li", "third_percent": 28, "fourth": null, "fourth_percent": 0, "nitrogen": 0}, "nominal_atomic_percent": {"Al": 5.58, "Li": 11.16, "O": 60.16, "Si": 23.11}, "method": "One cell of this glass, which learned potentials quenched from the melt and DFT then relaxed. One cell's values scatter about the glass's. Springs kept the hot anions from pairing. So fast a quench leaves more disorder than a real glass has, and the composition may really crystallise or unmix. VASP then calculated the cells in r²SCAN+rVV10 at one k-point, without spin. A cell counts as relaxed if no force is over 0.15 eV/Å. A learned potential proposes how the ions follow a strain or a field, and directions in which it slides are pinned. That can leave one cell's modulus a fifth too high. The moduli are Voigt's averages, an upper bound. Neighbours are counted within 1.32 times the cation's usual distance to its three nearest anions, and their means are over the cations. The mean bond length averages each kind of bond's median. The formation energy is from the elements' crystals and molecules, whose runs had their own cutoff and k-meshes, with no correction. The electrons' responses are plain r²SCAN's. The spectrum is of independent electrons on a finer mesh, with the empty bands raised by HSE06's shift. Tauc's line is fitted where α is 30,000 to 200,000 per cm, and no gap is given where it ends well below the cells' lowest transitions. The index is at 633 nm, from ε∞ in a finite field, with that spectrum's dispersion.", "check_against_measurements": {"summary": "Against measurements on dense films and bulk glasses of oxides and oxynitrides, this method's mean error, and its root-mean-square error in a change, were: density 1% low and 5% (45 cases); Young's modulus 18% low and 21% (29 cases); index 1% high and 3% (34 cases); dielectric constant κ 3% low and 37% (76 cases); Tauc gap 13% low and 23% (31 cases, and 1 with no value). Over amorphous materials of all sorts, they were 1% high and 2% for 50 bond lengths, and 1% high and 13% for 53 coordination numbers. No formation energy or thermal conductivity was compared.", "properties": {"density": {"bar": "met", "least_change_taken_as_resolved": "12%"}, "Young's modulus": {"bar": "missed, with an error in a change of 21% (23% among films), against a bar of 11% and 64% for predicting no change", "least_change_taken_as_resolved": "26%"}, "refractive index": {"bar": "missed, with an error in a change of 4.1% among films, against a bar of 3.5% and 19% for predicting no change", "least_change_taken_as_resolved": "7%"}, "dielectric constant κ": {"bar": "missed, with an error in a change of 37% (45% among films), against a bar of 15% and 90% for predicting no change", "least_change_taken_as_resolved": "57%"}, "Tauc gap": {"bar": "missed, with an error in a change of 23%, against a bar of 9% and 39% for predicting no change", "least_change_taken_as_resolved": "26%"}, "mean bond length": {"bar": "missed, with an error in a change of 2.7% among films, against a bar of 2% and 22% for predicting no change", "least_change_taken_as_resolved": "4%"}, "mean coordination number": {"bar": "missed, with an error in a change of 13% (15% among films), against a bar of 10% and 69% for predicting no change", "least_change_taken_as_resolved": "17%"}}}, "atoms_in_the_cell": {"Al": 5, "Li": 11, "O": 59, "Si": 23}, "density_g_per_cm3": 2.338, "youngs_modulus_gpa": 75.738, "mean_coordination": 4.0, "mean_bond_length_angstrom": 1.758, "formation_energy_ev_per_atom": -2.93, "static_dielectric_constant": 5.229, "refractive_index": 1.512, "tauc_gap_ev": 7.06, "bulk_modulus_gpa": 40.431, "shear_modulus_gpa": 31.882, "electronic_dielectric_constant": 2.261, "hse06_gap_between_levels_at_gamma_ev": 6.029, "failures": [], "structure_from_the_learned_potential": {"cubic_cell_side_angstrom": 10.873, "positions_angstrom": {"Al": [[2.22, 6.294, 1.328], [9.247, 2.404, 2.709], [2.097, 8.137, 7.868], [6.056, 2.932, 5.655], [7.043, 6.871, 8.89]], "Li": [[2.801, 5.3, 7.154], [8.444, 1.458, 6.529], [0.527, 6.306, 5.904], [4.883, 8.443, 7.996], [5.758, 8.112, 0.229], [9.575, 0.601, 9.103], [2.77, 3.003, 5.643], [5.958, 7.163, 3.329], [0.804, 8.717, 0.334], [10.827, 3.966, 1.02], [6.269, 5.934, 5.746]], "O": [[7.085, 1.715, 10.765], [1.412, 10.85, 1.909], [2.612, 2.19, 2.229], [0.629, 7.031, 1.297], [8.127, 3.842, 9.842], [5.756, 3.203, 3.968], [1.164, 0.665, 8.441], [10.629, 10.314, 6.546], [3.182, 6.318, 10.766], [8.89, 3.944, 1.918], [6.487, 10.399, 1.105], [8.27, 1.635, 8.367], [3.842, 4.578, 8.786], [5.911, 2.878, 8.78], [5.616, 6.262, 9.652], [6.654, 1.302, 5.747], [2.811, 6.626, 2.926], [8.755, 5.364, 4.099], [4.568, 3.214, 6.613], [7.38, 4.085, 6.004], [9.035, 2.719, 4.427], [1.741, 4.56, 1.473], [8.398, 1.048, 2.113], [3.34, 2.078, 8.752], [5.442, 8.325, 2.119], [6.605, 9.684, 6.262], [4.164, 10.659, 2.314], [2.393, 6.292, 5.596], [3.355, 6.926, 8.164], [6.502, 7.376, 7.31], [10.642, 2.023, 6.734], [7.393, 8.31, 9.87], [8.745, 10.558, 10.716], [0.434, 7.828, 7.281], [9.831, 8.177, 10.826], [10.109, 5.422, 10.662], [1.369, 1.847, 10.752], [3.073, 0.032, 10.304], [6.343, 10.366, 3.732], [2.687, 8.882, 1.105], [6.929, 7.408, 4.792], [2.628, 4.186, 3.986], [10.084, 4.533, 6.079], [4.315, 4.226, 2.012], [9.528, 9.456, 8.629], [10.421, 4.01, 8.56], [2.821, 9.233, 6.695], [4.761, 5.612, 4.299], [1.849, 8.776, 9.513], [10.867, 2.252, 2.037], [8.831, 6.582, 1.766], [8.88, 8.315, 6.351], [1.656, 3.846, 6.904], [4.384, 0.009, 5.385], [1.946, 0.692, 5.807], [6.644, 5.339, 2.526], [4.533, 8.779, 9.85], [8.576, 6.087, 8.647], [2.476, 9.615, 3.975]], "Si": [[3.148, 9.276, 10.38], [0.121, 3.609, 7.095], [2.793, 3.773, 2.395], [7.372, 2.475, 9.367], [8.783, 4.139, 5.16], [4.025, 6.091, 9.436], [9.278, 4.843, 9.355], [0.715, 0.706, 6.868], [6.0, 10.793, 5.243], [1.313, 1.542, 1.504], [7.677, 0.541, 0.802], [4.43, 3.174, 8.253], [8.277, 5.279, 2.553], [10.101, 8.906, 7.2], [7.26, 8.197, 6.094], [2.27, 1.187, 9.549], [3.071, 5.809, 4.266], [2.907, 10.238, 5.444], [5.61, 9.868, 2.359], [8.765, 9.085, 10.021], [2.719, 9.963, 2.38], [5.394, 4.525, 3.18], [10.048, 6.76, 0.72]]}}, "structure_relaxed_by_dft": {"cubic_cell_side_angstrom": 10.856, "positions_angstrom": {"Al": [[2.217, 6.289, 1.327], [9.232, 2.404, 2.722], [2.093, 8.118, 7.855], [6.052, 2.93, 5.645], [7.033, 6.86, 8.877]], "Li": [[2.803, 5.282, 7.145], [8.464, 1.448, 6.508], [0.5, 6.314, 5.886], [4.886, 8.489, 7.946], [5.76, 8.102, 0.223], [9.596, 0.619, 9.097], [2.766, 2.96, 5.62], [5.907, 7.13, 3.327], [0.808, 8.731, 0.346], [10.795, 3.96, 1.029], [6.222, 5.913, 5.754]], "O": [[7.061, 1.716, 10.748], [1.406, 10.81, 1.898], [2.609, 2.173, 2.215], [0.632, 7.035, 1.31], [8.119, 3.84, 9.836], [5.761, 3.177, 3.951], [1.158, 0.654, 8.419], [10.616, 10.289, 6.51], [3.174, 6.306, 10.75], [8.894, 3.948, 1.927], [6.482, 10.368, 1.104], [8.269, 1.638, 8.351], [3.841, 4.571, 8.767], [5.907, 2.875, 8.753], [5.618, 6.244, 9.653], [6.658, 1.304, 5.744], [2.814, 6.616, 2.922], [8.754, 5.378, 4.099], [4.559, 3.202, 6.593], [7.355, 4.109, 5.995], [9.018, 2.731, 4.437], [1.732, 4.554, 1.469], [8.366, 1.063, 2.121], [3.334, 2.07, 8.743], [5.412, 8.308, 2.113], [6.575, 9.661, 6.266], [4.157, 10.653, 2.309], [2.386, 6.28, 5.592], [3.353, 6.913, 8.151], [6.483, 7.352, 7.298], [10.608, 2.018, 6.721], [7.386, 8.302, 9.846], [8.736, 10.555, 10.701], [0.431, 7.809, 7.268], [9.824, 8.175, 10.801], [10.098, 5.427, 10.647], [1.343, 1.83, 10.731], [3.06, 0.024, 10.293], [6.335, 10.343, 3.733], [2.698, 8.854, 1.103], [6.897, 7.387, 4.78], [2.62, 4.169, 3.975], [10.073, 4.54, 6.084], [4.311, 4.208, 1.996], [9.519, 9.456, 8.607], [10.414, 4.001, 8.558], [2.819, 9.228, 6.694], [4.754, 5.583, 4.289], [1.842, 8.75, 9.501], [10.847, 2.234, 2.056], [8.811, 6.589, 1.76], [8.857, 8.296, 6.338], [1.666, 3.811, 6.897], [4.379, 0.029, 5.383], [1.943, 0.705, 5.788], [6.636, 5.327, 2.519], [4.534, 8.769, 9.815], [8.569, 6.082, 8.626], [2.48, 9.596, 3.976]], "Si": [[3.148, 9.252, 10.363], [0.126, 3.599, 7.09], [2.787, 3.758, 2.38], [7.361, 2.474, 9.352], [8.769, 4.155, 5.164], [4.024, 6.082, 9.423], [9.269, 4.84, 9.343], [0.707, 0.706, 6.846], [5.995, 10.781, 5.243], [1.302, 1.524, 1.503], [7.659, 0.546, 0.805], [4.421, 3.163, 8.235], [8.268, 5.284, 2.554], [10.082, 8.89, 7.178], [7.238, 8.175, 6.082], [2.259, 1.178, 9.532], [3.064, 5.791, 4.261], [2.906, 10.23, 5.439], [5.6, 9.852, 2.359], [8.755, 9.086, 9.999], [2.721, 9.936, 2.377], [5.39, 4.5, 3.166], [10.037, 6.766, 0.723]]}}, "run_times": ["melt and quench on the learned potential PET-MAD-S 1.6 (with VASP's single points, to correct its pressure), 6 runs (98 to 102 atoms): 2,990 to 7,103 s each on 4 vCPUs (AMD EPYC, Intel Xeon).", "r²SCAN+rVV10 relaxation in VASP, 6 runs (98 to 102 atoms): 203 to 361 s each on 16 vCPUs (AMD EPYC, Intel Xeon).", "r²SCAN response to a field in VASP, 4 runs (98 to 102 atoms): 625 to 1,299 s each on 16 vCPUs (AMD EPYC, Intel Xeon).", "r²SCAN+rVV10 force constants in VASP, 4 runs (98 to 102 atoms): 407 to 617 s each on 16 vCPUs (AMD EPYC, Intel Xeon).", "r²SCAN+rVV10 elastic constants in VASP, 6 runs (98 to 102 atoms): 549 to 1,214 s each on 16 vCPUs (AMD EPYC, Intel Xeon).", "HSE06 levels in VASP, 4 runs (98 to 102 atoms): 110 to 142 s each on 16 vCPUs (AMD EPYC, Intel Xeon).", "r²SCAN optical spectrum in VASP, 4 runs (98 to 102 atoms): 435 to 763 s each on 16 vCPUs (AMD EPYC, Intel Xeon).", "r²SCAN response to a field in VASP (again, by damped steps, as the Born charges had missed their sum rule) (99 atoms): 1,650 s on 16 vCPUs (AMD EPYC)."]}